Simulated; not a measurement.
{"formula": "MgIr4Sn6", "space_group": "I-42m", "property": "Bader charges", "method": {"name": "r²SCAN, with Bader's analysis of the density", "program": "our DFT code", "known_error": "In our tests on over 100 crystals, our DFT code's and VASP's mean charges of an element differed by 0.01 e in the median, and by about 0.3 e at most, in perchlorates, where our DFT code's match a calculation with all the electrons."}, "notes": ["Sites are numbered by element in the order of the structure's list, and are given only where an element's atoms differ by 0.05 e or more.", "A Bader charge is not an oxidation state: in a salt it's usually smaller, and in an alloy it also counts how the atoms share the space.", "Our own script averages the atoms' charges, and gives any maximum of the density on a bond between two like atoms of a non-metal or metalloid to those atoms.", "Electrons between the atoms, as in an electride, count as an atom's unless the density has a maximum there.", "The values leave out spin–orbit coupling."], "structure": {"cell": {"a": 6.912, "c": 9.723}, "sites": [["Mg", "2a", 0, 0, 0], ["Ir", "8i", 0.1888, 0.1888, 0.4233], ["Sn", "4c", 0, 0.5, 0], ["Sn", "8i", 0.1597, 0.1597, 0.7055]], "relaxed_in": "r²SCAN", "starting_structure": "a calculated one from the Alexandria database"}, "values": {"mean_charges_e": {"Mg": 1.6, "Ir": -1.31, "Sn": 0.61}, "charges_of_unlike_sites_e": {"Sn1": 0.69, "Sn2": 0.56}, "mean_basin_volumes_Å3": {"Mg": 7.6, "Ir": 24.4, "Sn": 21.2}}, "ground_state": {"method": "r²SCAN", "program": "our DFT code", "energy_above_hull_meV_per_atom": 23, "magnetic_order": "none"}, "run_times": {"this_property": ["Our DFT code, r²SCAN single point with Bader charges (11 atoms, 7×7×7 k-mesh): 42 s on 4 vCPUs (AMD EPYC)."]}}